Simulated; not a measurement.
{"formula": "Sr2AlTaO6", "space_group": "P4/mmm", "property": "orbital make-up of the electronic states", "method": {"name": "r²SCAN, with Löwdin's projections of the states", "program": "our DFT code", "known_error": "In our tests on 61 crystals, our DFT code and VASP agreed within 0.05 eV on a centre and 1 point on a share nine times in ten, but another choice of orbitals often changes a share by 10 to 60% of itself, and typically moves a centre by 0.1 eV, or by 0.3 for an early metal's d and 0.7 for a metal's p."}, "notes": ["Our DFT code projects the states on free atoms' orbitals, made orthogonal by Löwdin's method, and our own script averages over energy, so counts and shares are approximate.", "A shell's centre is the mean energy of the middle 80% of its filled states, over all its element's atoms, and its marks are the means around their 10% and 90% points. Its count includes its share of the bonds, so a formally empty shell has one too.", "What a shell has below the lowest energy that is counted, as in the 2s bands of N, O and F, is left out, so its count can be short.", "Energies are from the valence-band top, and states are counted down to −12 eV. A shell may have gaps between its marks, so its centre is a mean and needn't be a level. Weight in a distant band can pull a mark far out, and the centre too.", "The shares of the highest filled and the lowest empty state are means over any states that are degenerate with them. Those within 0.3 eV can differ, since a flatter band nearby can outweigh that state.", "The rest of the states lies in shells that aren't named, such as most elements' outer s, or in no orbital, as between the atoms. Most metals' empty p shells aren't projected on, so their neighbours' counts and shares take in part of that weight.", "The empty d shell of Sr is projected on for the shares, and not for the counts.", "The d shell of Sr is wide enough to take in part of the neighbours' states, so its weight in the filled states can be too high.", "These states are calculated without spin–orbit coupling, which would split Ta 5d.", "The remaining notes are on the crystal's structure and ground state.", "The gap in r²SCAN is typically 20 to 30% too narrow, by our tests."], "values": {"filled_shells": {"Al 3p": {"electrons_per_atom": 0.7, "centre_eV": -3.94, "lower_mark_eV": -5.6, "upper_mark_eV": -2.1}, "Ta 5d": {"electrons_per_atom": 2.4, "centre_eV": -5.1, "lower_mark_eV": -6.7, "upper_mark_eV": -3.1}, "O 2p": {"electrons_per_atom": 5.1, "centre_eV": -2.96, "lower_mark_eV": -5.7, "upper_mark_eV": -0.9}}, "shares_within_0.3_eV_of_the_valence_band_top_percent": {"O 2p": 94, "Sr 4d": 4, "the rest": 1}, "shares_within_0.3_eV_of_the_conduction_band_bottom_percent": {"Ta 5d": 94, "O 2p": 3, "Sr 4d": 2, "the rest": 1}, "shares_of_the_highest_filled_state_percent": {"O 2p": 96, "Sr 4d": 4, "the rest": 1}, "shares_of_the_lowest_empty_state_percent": {"Ta 5d": 98, "Sr 4d": 2}}, "structure": {"cell": {"a": 3.927, "c": 7.808}, "sites": [["Sr", "2g", 0, 0, 0.2163], ["Al", "1c", 0.5, 0.5, 0], ["Ta", "1d", 0.5, 0.5, 0.5], ["O", "2e", 0, 0.5, 0.5], ["O", "2f", 0, 0.5, 0], ["O", "2h", 0.5, 0.5, 0.2493]], "relaxed_in": "r²SCAN", "starting_structure": "a calculated one from the Alexandria database"}, "ground_state": {"method": "r²SCAN", "program": "our DFT code", "energy_above_hull_meV_per_atom": 59, "magnetic_order": "none"}, "notes_on_the_results": {"notes": ["The remaining notes are on the crystal's structure and ground state.", "The crystal lies 59 meV per atom above another structure of this formula, one from the Materials Project in space group Fm-3m."]}, "run_times": {"this_property": ["Our DFT code, r²SCAN single point with density of states, 2 runs (10 atoms, 196 k-points, 1,372-point k-mesh for the density of states): 7 s each on 16 vCPUs (AMD EPYC).", "Of these, the runs added for the analysis of the shells (methods run: r²SCAN) used 1.9 vCPU-minutes.", "Of these, the runs added for the analysis of the band edges (methods run: r²SCAN) used 1.9 vCPU-minutes.", "A calculation may also rest on runs that weren't added for it."]}}